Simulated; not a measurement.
{"formula": "Fe2GeO4", "space_group": "R3m", "property": "relaxed structure and ground state", "method": {"name": "LDA", "program": "dft", "in_general": "The crystal is relaxed with density functional theory in a plane-wave PAW code, using LDA, the local density approximation, with spin. DFT starts from a learned potential's guess (PET-MAD or PET-OMat) where that lies near the starting structure, and from the starting structure too where the guess goes far. A few collinear magnetic orders are tried wherever a moment survives, and the relaxation keeps the starting symmetry unless such an order lowers it. All this is at 0 K, for perfectly ordered crystals, without zero-point energy, spin–orbit coupling, a Hubbard U or long-range dispersion forces.", "caveats": ["The ground state's runs didn't search the filling of the open d or f shell, so a state of lower energy, perhaps with a gap, may have been missed.", "Its PAW files were made for PBE, and in tests two programs' LDA formation energies typically differed by 0.01 eV per atom, and by 0.02 in oxides."]}, "notes": ["The Fe ions lie on a symmetry axis with their d level partly filled, and no run started from a Jahn–Teller distortion that alternates from ion to ion. So LDA could have missed a gap that needs such a distortion, or an order of the orbitals or charges."], "values": {"volume_Å3_per_atom": 9.99, "density_g_per_cm3": 5.9, "formation_energy_eV_per_atom": -1.422, "band_gap_eV": 0.0, "magnetic_order": "antiferromagnetic", "net_spin_moment_μB_per_formula_unit": 0.0, "largest_atomic_spin_moment_μB": 3.28}, "structure": {"cell": {"a": 5.846, "c": 14.171}, "sites": [["Fe", "3a", 0, 0, 0], ["Fe", "9b", 0.165, 0.835, 0.8526], ["Ge", "3a", 0, 0, 0.3946], ["Ge", "3a", 0, 0, 0.6435], ["O", "3a", 0, 0, 0.2683], ["O", "3a", 0, 0, 0.7678], ["O", "9b", 0.1607, 0.8393, 0.597], ["O", "9b", 0.164, 0.836, 0.0968]], "relaxed_in": "LDA", "starting_structure": "a measured one from the Crystallography Open Database", "before_relaxation": {"space_group": "Fd-3m", "origin_choice": 2, "cell": {"a": 8.413}, "sites": [["Fe", "16c", 0, 0, 0], ["Ge", "8b", 0.375, 0.375, 0.375], ["O", "32e", 0.2534, 0.2534, 0.2534]]}}, "measured": ["Measured at an unlisted temperature, in space group Fd-3m: a = 8.413 Å (Welch et al., Mineralogical Magazine, 2001; COD 9009520). The relaxed volume is 6.1% smaller. The relaxed crystal is less symmetric than the measured one: its cell's shape differs by strains of up to 0.7%, and its atoms are displaced by up to 0.22 Å."], "notes_on_the_results": {"notes": ["Relaxed Fe₂GeO₄: space group R3m, 14 atoms in the primitive cell, 9.99 Å³ per atom, 5.90 g/cm³", "The crystal began in space group Fd-3m with 14 atoms in the primitive cell, and lost some of that symmetry.", "Neighbours: Fe1 has 6 O (3 at 2.01 and 3 at 2.15 Å) and 3 Fe at 2.67 Å [FeO₆ octahedron, angles 84 to 98°]. Fe2 has 6 O at 2.03 to 2.10 Å and 1 Fe at 2.67 Å [FeO₆ octahedron, angles 86 to 96°]. Ge1 has 4 O at 1.79 Å [GeO₄ tetrahedron]. Ge2 has 4 O at 1.76 Å [GeO₄ tetrahedron]. O1, O2, O3 and O4 have 1 Ge at 1.76 to 1.79 Å and 3 Fe at 2.01 to 2.15 Å. The shortest Fe–Ge distance is 3.39 Å and Ge–Ge 3.53 Å.", "Formation energy: −1.422 eV per atom, from hcp Fe (space group P6_3/mmc; LDA puts this form 160 meV per atom lower than bcc Fe), Ge (space group Fd-3m) and O₂ molecules.", "Magnetism: undecided, since the lowest states are too close to rank with confidence. One has a net moment of 8.0 μB per formula unit, and the results here are for another, which is antiferromagnetic, with no net moment. Spins are parallel out to 2.95 Å, and opposed in all of the Fe1–Fe2 pairs at 3.14 Å. The spins form (001) layers 2.1 to 2.6 Å apart, two up and two down. In the usual cubic axes of the undistorted crystal, they are (111) layers. The moments within atomic spheres, whose radii are about 0.4 of each atom's shortest bond and so grow with it, are Fe2 ±3.28, Fe1 ±3.20, O3 ±0.16, O4 ±0.05, O2 ±0.14, O1 ±0.14 μB.", "This is the lowest state found from six collinear starts. On the structure relaxed from parallel spins, rougher runs with fewer k-points give the states these energies in meV per Fe, by the share of Fe–Fe pairs that are opposed: parallel, 0; this order (1/4 at 2.92 Å and half at 5.05 Å), +44; 1/3 at 2.92 Å and 2/3 at 5.05 Å, +59; 2/3 at 2.92 Å and 1/3 at 5.05 Å, +158. With each relaxed and with the full k-points, this state lies 2.0 meV per Fe below parallel spins. The list leaves out further states, from +198 up.", "This order ends lower than in the list, after a relaxation that shifts atoms by up to 0.22 Å.", "Band gap (LDA): none, or under 0.05 eV, as the valence and conduction bands touch or nearly do. The density of states at the Fermi level, averaged over about 0.1 eV, is 0.41 per eV per atom."]}, "run_times": {"this_calculation": ["LDA single point, 10 runs: from 6 s (14 atoms, 5×5×5 k-mesh, light settings) to 26 s (28 atoms, 64 k-points, spin-polarised, light settings) on 4 vCPUs (Intel Xeon), summing to 2.4 min.", "LDA single point (28 atoms, 392 k-points, spin-polarised): 24 s on 16 vCPUs (AMD EPYC).", "LDA relaxation, 2 runs (spin-polarised): 13 s (14 atoms, 7×7×7 k-mesh, 7 steps) and 24 s (28 atoms, 196 k-points, 8 steps) on 16 vCPUs.", "LDA relaxation (14 atoms, 7×7×7 k-mesh, 8 steps): 9 s on 4 vCPUs (Intel Xeon).", "LDA single point with band energies (28 atoms, 392 k-points, bands at 98 k-points, spin-polarised): 44 s on 16 vCPUs (AMD EPYC).", "Together these used 38 vCPU-minutes."]}}